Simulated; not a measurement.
{"property": "core-level binding energies and their shifts (XPS)", "surface": "hydroxylated α-Al₂O₃(0001), with 15.3 bridging OH per nm²", "species": "BuOH (butanol), adsorbed whole. No atom of it is within bonding distance of the surface. It donates 1 hydrogen bond and accepts 2 hydrogen bonds.", "structure_from": "r²SCAN+rVV10 in our DFT code relaxed it, after a search with a learned potential. It's the lowest structure found in which the adsorbate stays whole, and its reactions, which may lead lower, weren't searched for. In that functional it lies at -0.96 eV from the clean slab and the free adsorbate.", "series": ["Core levels after adsorption of water and the alcohols, ROH, on hydroxylated α-Al₂O₃(0001), with 15.3 bridging OH per nm², changing the group R", "Core levels after adsorption of butyl compounds, BuX, on hydroxylated α-Al₂O₃(0001), with 15.3 bridging OH per nm², changing the head group X", "Core levels after adsorption of BuOH on hydroxylated crystalline oxides, changing the oxide", "Core levels after adsorption of BuOH on the metals, nitrides and oxides that meet in selective deposition, changing the surface"], "slab": "The slab was cut from the bulk crystal, with 4 Al–O₃–Al layers, of which the lowest is held. Each outer Al was replaced by three H. Its back is bare and relaxed. Here its cell has 49 Al, 85 O, 31 H and 4 C in all, on 1.37 nm², which makes 0.73 of the added species per nm².", "definition": "A binding energy is the energy that takes one electron out of that atom's core shell, with the other electrons relaxed and the nuclei held, as in the main line of an X-ray photoelectron spectrum (XPS). It counts from the clean face's vacuum level, with the substrate's own lines held where they are on the clean face, as spectra are aligned in practice. A measured spectrum counts from the sample's Fermi level, and so lies several eV lower, so it's the distances between the lines here, the substrate's included, that compare with one. A shift is this line less the other, so that a positive one is a higher binding energy. Its initial-state part is the change in the depth of the shell's Kohn–Sham level without a hole, and its final-state part is the rest, which is negative where the hole is better screened. Satellites, multiplets and vibrations are left out.", "method": "Plane-wave PAW DFT in VASP 6.6.1, in r²SCAN, HSE06 and PBEsol, all on that one structure, with a cutoff of 450 eV, real-space projectors, Gaussian smearing of 0.05 eV, the Γ point, and the Coulomb kernel cut off across the vacuum. The PAW files are Al_GW, O, H and C. Each energy is the difference of two self-consistent total energies, with and without the hole (ΔSCF). The hole is spherical and has no spin, and the rest of the core is frozen. The runs have no spin. The electron leaves the slab. Our own classical correction turns the thin slab, with a hole in every cell, into a thick solid with one hole. It treats the hole as a charge in a layered dielectric (after Komsa and Pasquarello, Phys. Rev. Lett. 110, 095505, 2013), whose permittivity is the slab's own answer to a field in r²SCAN. With a hole the bands' fillings are held, with few or no empty bands, so VASP's warnings of too few bands and of their order are expected. The energy is minimised until a step gains under 3 meV, or for at most 16 steps (twice, if those still gain over 30), in PBEsol from the ground state's orbitals, and then in each other functional from the last one's. That aims at the state which grows out of the ground state, though where the hole pulls an empty level down, electrons can drift into it. Charges are Bader's, from critic2, and count the hole's own. They're only a rough guide to a shift, since a hole makes its atom's basin swell, and the border between two atoms of one element moves easily. So a species' gain of Bader electrons overstates what the hole draws from the slab, most of all where its atom is bonded to the surface. A bond here is a distance within about 0.4 Å of the sum of two covalent radii.", "scale": "The calculation gives only differences, so each functional is made to match one measured line of each element, which no shift depends on: O 1s at 539.9 eV in H2O gas (as given by Ozaki et al., 2016); C 1s at 290.84 eV in CH4 gas (as given by Wang and Chong, 2025); Al 2p3/2 at 72.7 eV from the Fermi level in aluminium (as given by Preobrajenski et al., 2021), with HSE06 made to match r²SCAN on AlCl3 gas instead. ", "known_errors": "Our lab check was on OH, water and small molecules on oxides, half of them on TiO₂. r²SCAN missed 14 measured shifts between two lines of one element in one sample by 0.30 eV on average, or 11% of their mean size (HSE06 by 0.31 eV and PBEsol by 0.29 eV), and by 1.1 at most, and had the right sign in 14 of the 14 of 0.2 eV or more. It missed 4 distances between lines of unlike elements by 0.34 eV on average, or 0.16% (HSE06 by 0.26 eV and PBEsol by 0.53 eV), and by 0.5 at most. That met our own marks. The scale of Al is set in a metallic crystal, and carries over to other materials less well. On such scales r²SCAN's binding energies of gases were off from measurements by -0.1 to +0.1 eV for Sn, -1.2 to -0.3 eV for Ti, -1.1 to -0.3 eV for Cr, +0.3 to +0.4 eV for Fe and +0.2 to +0.9 eV for Co (at most 0.3%), and no other element was tested. A distance between such a line and another element's has that error too, and shifts between like compounds should be surer. On the molecules by which we chose the PAW files, r²SCAN's shifts differed on average from those of all-electron PySCF, whose whole core relaxes, by 0.03 eV for O (2%; 8 molecules; 0.05 eV in the final-state part alone), 0.05 eV for C (1%; 10 molecules; 0.03 eV in the final-state part alone) and 0.15 eV for Al (6%; 6 molecules; 0.09 eV in the final-state part alone). In tests on a few insulators and semiconductors, a line moved by 0.03 eV on average and 0.16 at most with the holes twice as far apart, at the same coverage (21 holes, in PBEsol); by 0.03 eV on average and 0.10 at most with a thicker slab (9 holes, in PBEsol); by 0.01 eV on average and 0.08 at most with a finer k-mesh (15 holes, in PBEsol); by 0.03 eV on average and 0.13 at most with a cutoff of 600 eV and exact projectors (9 holes, in r²SCAN). Between our thin slabs of one compound, the distance of the substrate's own lines from each other varies by up to about 0.4 eV (0.7 in SrTiO₃). No shift of a surface species from a free molecule was checked against measurements, and such a one also has the error of the face's vacuum level. The lines are for this coverage, and include the field of the species in the other cells. In three PBEsol tests outside metals, a quarter of the coverage moved a line by 0.14 to 0.37 eV, or 14 to 27% of the species' change to the vacuum level. A line also depends on its structure: bonds 0.02 Å shorter moved one molecule's Hf 4f by 0.22 eV.", "substrate": {"about": "Its own lines are of a hole on one atom near the clean slab's middle, which is only 4 Å under its outermost atoms, moved by their initial-state shifts to the mean of that element's atoms there.", "binding_energy_eV": {"Al 2p3/2": {"r²SCAN": 77.52, "HSE06": 77.42, "PBEsol": 77.28}, "O 1s": {"r²SCAN": 534.24, "HSE06": 534.16, "PBEsol": 534.34}}, "standard_deviation_of_those_atoms'_levels_in_r²SCAN_eV": {"Al": 0.13, "O": 0.04}, "electronic_permittivity_in_the_slab's_middle_in_r²SCAN": 3.1, "change_of_the_vacuum_level_from_the_clean_face's_in_r²SCAN_eV": -0.01}, "lines": [{"line": "O 1s", "atom": "O1", "which_is": "O in BuOH (which has no bond to the surface), bonded to H and C", "atoms_like_it_with_itself": 1, "bond_lengths_ang": {"H": [1.0], "C": [1.42]}, "hydrogen_bonds": ["accepted from O, 2.02 Å from the H", "accepted from O, 1.95 Å from the H", "donated to O, 1.65 Å from the H"], "height_over_the_clean_face's_outermost_heavy_atom_ang": 2.3, "binding_energy_eV": {"r²SCAN": 536.71, "HSE06": 536.69, "PBEsol": 536.75}, "shifts": [{"from": "the substrate's own line", "eV": {"r²SCAN": 2.47, "HSE06": 2.53, "PBEsol": 2.41}, "initial-state_part_in_r²SCAN_eV": 1.64, "final-state_part_in_r²SCAN_eV": 0.83}, {"from": "free BuOH's O bonded to H and C", "eV": {"r²SCAN": -1.93, "HSE06": -1.95, "PBEsol": -1.95}, "initial-state_part_in_r²SCAN_eV": -0.49, "final-state_part_in_r²SCAN_eV": -1.44}], "in_r²SCAN": {"bader_charge_without_and_with_the_hole_e": [-1.24, -0.74], "species'_gain_of_bader_electrons_with_the_hole": 0.12, "correction_for_the_hole's_images_already_included_eV": 2.55}}, {"line": "C 1s", "atom": "C2", "which_is": "C in BuOH (which has no bond to the surface), bonded to 2 H, O and C", "atoms_like_it_with_itself": 1, "bond_lengths_ang": {"H": [1.09, 1.1], "O": [1.42], "C": [1.52]}, "height_over_the_clean_face's_outermost_heavy_atom_ang": 3.5, "binding_energy_eV": {"r²SCAN": 291.04, "HSE06": 291.07, "PBEsol": 291.01}, "shifts": [{"from": "free BuOH's C bonded to 2 H, O and C", "eV": {"r²SCAN": -1.05, "HSE06": -1.05, "PBEsol": -1.09}, "initial-state_part_in_r²SCAN_eV": -0.17, "final-state_part_in_r²SCAN_eV": -0.88}], "in_r²SCAN": {"bader_charge_without_and_with_the_hole_e": [0.58, -0.54], "species'_gain_of_bader_electrons_with_the_hole": 0.08, "correction_for_the_hole's_images_already_included_eV": 2.69}}, {"line": "C 1s", "atom": "C3", "which_is": "C in BuOH (which has no bond to the surface), bonded to 2 H and 2 C", "atoms_like_it_with_itself": 2, "bond_lengths_ang": {"H": [1.09, 1.1], "C": [1.52, 1.52]}, "height_over_the_clean_face's_outermost_heavy_atom_ang": 3.2, "binding_energy_eV": {"r²SCAN": 289.55, "HSE06": 289.58, "PBEsol": 289.57}, "shifts": [{"from": "free BuOH's C bonded to 2 H and 2 C (the mean of 2 such atoms, at 290.44 eV in r²SCAN, which lie from 290.39 to 290.48)", "eV": {"r²SCAN": -0.88, "HSE06": -0.89, "PBEsol": -0.94}, "initial-state_part_in_r²SCAN_eV": -0.03, "final-state_part_in_r²SCAN_eV": -0.85}], "in_r²SCAN": {"bader_charge_without_and_with_the_hole_e": [0.06, -1.06], "species'_gain_of_bader_electrons_with_the_hole": 0.06, "range_of_the_like_atoms'_initial-state_shifts_from_this_one_eV": [0.0, 0.13], "correction_for_the_hole's_images_already_included_eV": 2.66}}, {"line": "C 1s", "atom": "C4", "which_is": "C in BuOH (which has no bond to the surface), bonded to 3 H and C", "atoms_like_it_with_itself": 1, "bond_lengths_ang": {"H": [1.09, 1.09, 1.1], "C": [1.52]}, "height_over_the_clean_face's_outermost_heavy_atom_ang": 3.3, "binding_energy_eV": {"r²SCAN": 289.69, "HSE06": 289.71, "PBEsol": 289.67}, "shifts": [{"from": "free BuOH's C bonded to 3 H and C", "eV": {"r²SCAN": -0.74, "HSE06": -0.73, "PBEsol": -0.79}, "initial-state_part_in_r²SCAN_eV": 0.17, "final-state_part_in_r²SCAN_eV": -0.91}], "in_r²SCAN": {"bader_charge_without_and_with_the_hole_e": [-0.01, -1.1], "species'_gain_of_bader_electrons_with_the_hole": 0.06, "correction_for_the_hole's_images_already_included_eV": 2.66}}], "agreement_of_the_functionals": {"shifts_whose_sign_they_agree_on": 5, "shifts_whose_sign_they_disagree_on": 0, "their_mean_span": "0.06 eV, or 4% of the shifts' mean size"}, "clean_face's_top_atoms'_binding_energies_in_r²SCAN_eV": ["O bonded to H and 2 Al, 0.0 Å deep: 535.89", "O bonded to 4 Al, 2.2 Å deep: 534.48"], "structure": {"about": "In Å, with z along the outward normal. The atoms with lines are numbered, and the rest of the species and the slab's nearest atoms follow.", "cell_ang": [[12.576, 0.0, 0.0], [-6.288, 10.891, 0.0], [0.0, 0.0, 22.0]], "atoms": ["O1 0.00 0.00 0.00", "C2 0.52 -0.48 1.23", "C3 -0.44 -2.82 0.94", "C4 -0.14 -4.31 0.98", "C 0.79 -1.97 1.22", "H 0.17 -4.63 1.98", "H -1.02 -4.90 0.71", "H 0.67 -4.58 0.30", "H -1.21 -2.58 1.69", "H -0.86 -2.55 -0.03", "H 1.24 -2.25 2.18", "H 1.56 -2.18 0.46", "H -0.22 -0.24 2.00", "H 1.44 0.07 1.49", "H 0.61 -0.26 -0.75", "O 1.22 -0.39 -2.27", "H -1.23 -0.57 -1.39", "H -0.30 1.44 -1.39", "H -0.31 -5.24 -1.42", "H 1.97 0.25 -2.28", "H 0.87 -3.34 -1.47", "H -1.66 -2.87 -2.25", "H 3.33 -2.16 -1.43", "O -1.37 -0.82 -2.32", "O 0.47 -3.03 -2.29", "O -0.46 1.63 -2.32", "O -2.41 -3.50 -2.27", "Al -0.21 0.15 -3.50", "O 2.08 -5.05 -2.27", "O -0.47 -5.49 -2.33", "Al 1.60 -1.92 -3.19", "H 3.55 4.45 -1.46", "O 3.13 -2.39 -2.33", "H -3.64 -1.76 -1.45", "H 2.84 -4.44 -2.25", "H 2.38 2.52 -1.41", "O 2.23 2.28 -2.33"]}, "run_times": ["the ground state of a slab in VASP, in PBEsol and then r²SCAN and then HSE06, with its answer to a field (169 atoms): 2,643 s on 16 vCPUs (Intel Xeon).", "a core hole of a slab in VASP, in PBEsol and then r²SCAN and then HSE06, 4 runs (169 atoms): 781 to 1,372 s each on 16 vCPUs (AMD EPYC)."]}